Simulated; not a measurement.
{"formula": "Cu2O", "space_group": "Pn-3m", "property": "a dopant's or impurity's charge states, levels and formation energy", "of": {"defect": "Zr on Cu's site"}, "series": ["Guests on Cu's site in Cu2O (Pn-3m)", "Zr on Cu's site in different crystals"], "results": {"r²SCAN": {"method": {"name": "r²SCAN supercell at one k-point, searched from several starting structures in PBEsol, corrected for its size, and set against HSE06's band edges, with the energies of the states that are stable or nearly so from a larger supercell of 120 atoms", "program": "VASP 6.6.1 for the supercells and the alignment of the band edges, and our DFT code for the host's permittivities, gap in HSE06 and competing phases, with our own scripts for the search, the relaxations and the size correction", "known_error": "As it's run here, against 33 measured levels of 4d and 5d metals on a site (21 in Si or Ge), this method was 0.18 eV off on average, or 14% of the gap (35% at worst), and mostly too high, where guessing mid-gap is 26% off. Any that it didn't find in the gap (5) count as at its edge. That passed our mark. The tests of the method as it's run here weren't blind: the calculation, and our rules for which values count, were refined after results on those cases had been seen, though nothing was fitted to them. Formation energies were checked only for 8 interstitial 3d metals in Si, and were 0.43 eV (16%) from measured ones on average, and mostly too low.", "formation_energies": "They are VASP's, all raised by 0.22 eV, which is our DFT code's difference from it on single points at a charge of +1, each with its own elements. That is because VASP's PAW files here are lighter."}, "values": {"host_band_gap_in_HSE06_eV": 2.03, "stable_charges": [3, 1], "further_charges_may_be_stable": true, "transition_levels": [{"charges": "+3/+1", "above_valence_band_eV": 0.65, "below_conduction_band_eV": 1.38}], "formation_energy_with_fermi_level_at_valence_band_top_eV": {"+3": 3.75, "+2": 4.41, "+1": 5.06}, "formation_energy_with_fermi_level_in_mid_gap_eV": 6.08, "growth_for_these_energies": {"favours_the_defect": "most", "chemical_potentials_from_elements_at_0_K_eV": {"Zr": -8.1, "Cu": 0.0}, "in_equilibrium_with": ["the phases into which the crystal would decompose, in its place", "elemental Cu", "solid CuO from the Materials Project", "solid ZrO₂ from the Materials Project"]}, "capture_of_a_carrier": {"charge_before": 3, "captures": "electron", "zero_phonon_line_eV": 1.38, "relaxation_energy_eV": 0.01, "mean_phonon_energy_meV": null, "huang_rhys_factor": null, "classical_barrier_to_nonradiative_capture_eV": null, "emission_peak_if_radiative_eV": 1.37, "emission_width_at_300_K_eV": 0.06}}, "bader_charges": {"method": "Bader's partition of r²SCAN's density in our DFT code, on VASP's structures and spins, in units of e. They are usually much smaller than formal charges.", "by_the_cell's_charge": {"+3": {"guest": 2.38, "atom_that_it_replaces": 0.57, "nearest_neighbours": [{"element": "O", "count": 4, "mean_charge": -1.21, "in_the_perfect_crystal": -1.15}]}, "+1": {"guest": 2.34, "atom_that_it_replaces": 0.57, "nearest_neighbours": [{"element": "O", "count": 4, "mean_charge": -1.2, "in_the_perfect_crystal": -1.15}]}}}, "second_code": {"method": "Our DFT code repeated the stable states in r²SCAN as single points on VASP's structures and spins, with its own PAW files and its own energies of the elements. It then searched each for a lower electronic state, with the spin free and the atoms held. The structures, the band edges, any change in a larger supercell and any hydrogen-like estimate are taken from the first calculation, so those aren't checked.", "levels_above_valence_band": {"(+3/+1)": {"VASP_eV": 0.65, "dft_eV": 0.7, "difference_as_percent_of_the_gap": 2.1}}, "formation_energy_from_the_elements_in_mid_gap": {"VASP_eV": -2.25, "dft_eV": -2.03, "difference_as_percent": 9.8}, "search_by_charge": {"+3": "It found no state more than 0.05 eV lower.", "+1": "It found no state more than 0.05 eV lower."}}}, "HSE06": {"method": {"name": "HSE06 supercell at one k-point, with the atoms relaxed from where r²SCAN left them after a search in PBEsol, and corrected for its size, with r²SCAN's changes of energy in a larger supercell of 120 atoms", "program": "Our DFT code, after the semilocal runs in VASP 6.6.1, with our own scripts for the search, the relaxations and the size correction", "known_error": "As it's run here, against 33 measured levels of 4d and 5d metals on a site (21 in Si or Ge), this method was 0.12 eV off on average, or 10% of the gap (32% at worst), and mostly too high, where guessing mid-gap is 26% off. Any that it didn't find in the gap (6) count as at its edge. That passed our mark. The tests of the method as it's run here weren't blind: the calculation, and our rules for which values count, were refined after results on those cases had been seen, though nothing was fitted to them."}, "values": {"host_band_gap_eV": 2.03, "stable_charges": null, "transition_levels": [{"charges": "+3/+1", "above_valence_band_eV": 0.66, "below_conduction_band_eV": 1.37}, {"charges": "+1/0", "above_valence_band_eV": null, "below_conduction_band_eV": null}]}}, "DD-RSH-CAM": {"method": {"name": "DD-RSH-CAM supercell at one k-point, with the atoms relaxed from where r²SCAN left them after a search in PBEsol, and also from where the other hybrid did, and corrected for its size, with r²SCAN's changes of energy in a larger supercell of 120 atoms", "program": "Our DFT code, after the semilocal runs in VASP 6.6.1, with our own scripts for the search, the relaxations and the size correction", "known_error": "As it's run here, against 31 measured levels of 4d and 5d metals on a site (21 in Si or Ge), this method was 0.17 eV off on average, or 13% of the gap (32% at worst), and mostly too high, where guessing mid-gap is 25% off. Any that it didn't find in the gap (6) count as at its edge. That passed our mark. It gave no value for 2 more. The tests of the method as it's run here weren't blind: the calculation, and our rules for which values count, were refined after results on those cases had been seen, though nothing was fitted to them."}, "values": {"host_band_gap_eV": 2.34, "stable_charges": null, "transition_levels": [{"charges": "+3/+2", "above_valence_band_eV": null, "below_conduction_band_eV": null}, {"charges": "+2/0", "above_valence_band_eV": null, "below_conduction_band_eV": null}]}}}, "agreement": "This defect has no settled list of stable charges in HSE06 or DD-RSH-CAM, so the functionals aren't compared on those, or on whether it has donor or acceptor levels. The one level that can be compared is (+3/+1): r²SCAN and HSE06 put it 32% and 33% of the way up their gaps, and differ by 1% of the gap. Levels that aren't settled in HSE06 and DD-RSH-CAM are left out of this comparison, and may differ more. These results aren't independent: the hybrids start from r²SCAN's structures and spins, or from each other's, and try no other charge, and r²SCAN takes HSE06's band edges.", "formation_energy_from_the_elements_in_mid_gap": {"about": "The guest comes from its element at 0 K, and any atom that it replaces returns to its own, so no compound limits their chemical potentials. The Fermi level is in the middle of HSE06's gap, and each method has its own lowest charge there. The elements have r²SCAN's structures and magnetic orders in each method, but for weak moments and moves worth under 0.05 eV, and any change that r²SCAN found in a larger supercell is added in each. Unless it's noted otherwise, the r²SCAN and rev-vdW-DF2 values are VASP's, shifted by our DFT code's difference from it on single points in r²SCAN. The HSE06 value comes from the same code and supercells as its levels, with no dispersion forces. The rev-vdW-DF2 value comes from single points in VASP on r²SCAN's structures and spins, at each charge within 0.5 eV of the lowest in r²SCAN. HSE06's and rev-vdW-DF2's formation energies haven't been checked against measurements. The shift of VASP's values is 0.22 eV upwards.", "r²SCAN": {"program": "VASP, shifted towards our DFT code", "charge": 1, "energy_eV": -2.03}, "HSE06": {"no_value": "It isn't settled in this method."}, "rev-vdW-DF2": {"program": "VASP, shifted towards our DFT code", "charge": 1, "energy_eV": -2.03}, "agreement": {"on_the_sign": "they agree", "spread_eV": 0.0, "spread_as_percent_of_the_mean_size": 0}}, "explaining_quantities": {"about": "These are for the first supercell, and the charges that came out stable, except those whose energy is only an estimate. Each functional relaxes from the last one's structure, and stops once it's predicted to gain under 8 meV more (16 in r²SCAN, after its first step), so distances may be a few hundredths of an Å off its own minimum, or still the last one's. One k-point can split bonds that should be equal, by as much as 6% for a soft centre in a narrow gap, and so a splitting of that size doesn't show a real distortion. A guest's move off its site may be false too. Orbitals are Kohn–Sham ones at the supercell's one k-point, which misses the band edges, and count from that functional's own valence-band top with no correction for the cell's charge, so they aren't transition levels. The nearest atoms needn't all be bonded.", "host_band_edges_on_r²SCAN's_structure_with_the_mean_potentials_aligned": {"r²SCAN": {"valence_band_top_eV": 0.0, "conduction_band_bottom_eV": 0.79}, "HSE06": {"valence_band_top_eV": -0.82, "conduction_band_bottom_eV": 1.21}}, "host_static_permittivity_in_r²SCAN_principal_values": [9.2, 9.2, 9.2], "r²SCAN": {"moments_and_shares": "within VASP's atomic spheres", "nearest_atoms_of_the_replaced_atom_Å": {"O": [1.84, 1.84]}, "by_charge": {"+3": {"nearest_atoms_Å": {"O": [2.01, 2.01, 2.11, 2.12]}, "guest_off_its_site_Å": 1.25, "largest_move_of_a_host_atom_Å": 1.06, "the_cell's_moment_μB": 0, "highest_filled_orbital": {"eV": -0.22, "percent_on_the_guest": 0}, "lowest_empty_orbital": {"eV": 0.67, "percent_on_the_guest": 4}}, "+1": {"nearest_atoms_Å": {"O": [2.01, 2.04, 2.1, 2.15]}, "guest_off_its_site_Å": 1.65, "largest_move_of_a_host_atom_Å": 1.36, "the_cell's_moment_μB": 0, "highest_filled_orbital": {"eV": 0.24, "percent_on_the_guest": 3}, "lowest_empty_orbital": {"eV": 1.09, "percent_on_the_guest": 4}}}}, "HSE06": {"moments_and_shares": "Hirshfeld's and Voronoi's, in our DFT code", "nearest_atoms_of_the_replaced_atom_Å": {"O": [1.84, 1.84]}, "by_charge": {"+3": {"is_settled": false, "nearest_atoms_Å": {"O": [2.0, 2.0, 2.1, 2.1]}, "guest_off_its_site_Å": 1.27, "largest_move_of_a_host_atom_Å": 1.04, "the_cell's_moment_μB": 0, "highest_filled_orbital": {"eV": -0.18, "percent_on_the_guest": 0}, "lowest_empty_orbital": {"eV": 1.76, "percent_on_the_guest": 8}}, "+1": {"is_settled": false, "nearest_atoms_Å": {"O": [1.97, 2.03, 2.09, 2.15]}, "guest_off_its_site_Å": 1.63, "largest_move_of_a_host_atom_Å": 1.35, "the_cell's_moment_μB": 0, "highest_filled_orbital": {"eV": 0.6, "percent_on_the_guest": 6}, "lowest_empty_orbital": {"eV": 2.26, "percent_on_the_guest": 5}}}}, "DD-RSH-CAM": {"moments_and_shares": "Hirshfeld's and Voronoi's, in our DFT code", "nearest_atoms_of_the_replaced_atom_Å": {"O": [1.84, 1.84]}, "by_charge": {"+3": {"is_settled": false, "nearest_atoms_Å": {"O": [1.99, 1.99, 2.07, 2.07]}, "guest_off_its_site_Å": 1.28, "largest_move_of_a_host_atom_Å": 1.05, "the_cell's_moment_μB": 0, "highest_filled_orbital": {"eV": -0.08, "percent_on_the_guest": 0}, "lowest_empty_orbital": {"eV": 2.16, "percent_on_the_guest": 6}}, "+2": {"is_settled": false, "nearest_atoms_Å": {"O": [1.98, 2.0, 2.02, 2.04]}, "guest_off_its_site_Å": 1.13, "largest_move_of_a_host_atom_Å": 0.91, "the_cell's_moment_μB": 1, "moment_on_the_guest_μB": 0.01, "highest_filled_orbital": {"eV": 1.4, "percent_on_the_guest": 3}, "lowest_empty_orbital": {"eV": 2.96, "percent_on_the_guest": 9}}}}}, "structure": {"host": {"relaxed_in": "r²SCAN", "relaxed_by": "our DFT code", "origin_choice": 2, "cell": {"a": 4.247}, "sites": [["Cu", "4b", 0, 0, 0], ["O", "2a", 0.25, 0.25, 0.25]], "starting_structure": "a measured one from the Crystallography Open Database"}, "defect_in_r²SCAN": {"supercell_vectors_Å": [[0.0, -4.247, -8.493], [-8.493, 0.0, 4.247], [-4.247, 8.493, 0.0]], "the_16_nearest_atoms_from_the_guest_by_charge_Å": {"+3": [["O", 0.94, 1.76, 0.22], ["O", -0.96, -0.15, -1.76], ["O", 0.94, -1.89, 0.14], ["O", -0.94, -0.14, 1.9], ["Cu", 0.0, -2.0, 1.98], ["Cu", -2.3, -1.31, -1.04], ["Cu", -2.36, 0.96, 1.25], ["Cu", 2.3, 1.02, 1.33], ["Cu", 2.4, -1.24, -0.91], ["Cu", -0.03, -1.21, -3.0], ["Cu", -0.1, 3.03, 1.13], ["Cu", -0.03, -3.24, -0.81], ["Cu", 0.0, 0.8, 3.27], ["Cu", 1.98, 2.92, -0.79], ["Cu", -2.04, 0.86, -2.88], ["Cu", 2.11, 0.9, -3.06]], "+1": [["O", -1.27, 1.5, 0.43], ["O", 1.08, -0.16, 1.73], ["O", -0.67, -1.98, -0.14], ["O", 1.1, -0.35, -1.81], ["Cu", 0.31, 2.06, -1.7], ["Cu", 2.37, 1.09, 1.1], ["Cu", -2.13, -1.46, -1.25], ["Cu", -2.49, 0.61, 1.44], ["Cu", 0.45, 2.98, 0.5], ["Cu", 2.38, -1.54, -1.14], ["Cu", 0.18, 0.78, 3.1], ["Cu", 0.2, -1.33, -3.13], ["Cu", -1.91, 2.78, -0.85], ["Cu", 0.31, -3.32, -1.03], ["O", -2.91, 0.03, -2.07], ["Cu", -1.73, -3.15, 0.83]]}}}, "notes": {"on all the methods": ["Charges from +3 to +1 were calculated, in a supercell of 54 atoms whose images lie 9.5 Å apart. There, at one mean-value k-point, away from Γ, VASP relaxed 50 defect structures with PBEsol, and then, with r²SCAN, the best at each charge that the defect held. A relaxation stops, often at its first step in the second functional, once it is predicted to gain under 4 meV more in the first or 8 meV in the second (16 after its first step), and that gain is counted. One that runs out of steps may have up to 50 meV left. The size correction (after Kumagai and Oba) uses a static permittivity of 9.2. Of the structures in PBEsol, 36 began from random distortions, at charges of +3, +2 and +1. Where PBEsol left other forms near the best there, the lowest few were relaxed in r²SCAN too. That stage, with its finds carried to nearby charges, lowered the first supercell's own state by 1.19 eV at +1.", "Only the nearest neighbours are listed, so longer bonds may be left out.", "Every value leaves out spin–orbit coupling, which in r²SCAN narrows the host's gap by 0.09 eV (11%).", "The host was relaxed with its symmetry kept. On a coarser k-mesh that both codes took, VASP's gap with the supercell's PAW files differs from our DFT code's in HSE06 by +0.007 eV (+0.4%), and in DD-RSH-CAM by +0.018 eV (+0.8%).", "DD-RSH-CAM's share of exact exchange comes from the electronic permittivity in r²SCAN, and wasn't made self-consistent. Fitted to the screening in the random-phase approximation on r²SCAN's bands, its inverse range is 1.37 Å⁻¹.", "The search can still miss a lower structure. In 91 settled defects of a random sample, twelve further random starting structures at each charge that they held lowered the least energy at some Fermi level by over 0.1 eV in 11, in r²SCAN's first supercell. The median of those falls was 0.4 eV (17% of the gap), and the largest 1.9 eV. Counting unstable charges too, 27 of 424 states fell by over 0.1 eV. This record's values include no such further random structures.", "To scale any error here, 0.1 eV is 4.9% of this crystal's gap in HSE06. The tests and other runs of ours that the methods' notes cite mostly used earlier builds of the programs."], "on r²SCAN": ["Aligned by the mean electrostatic potential, HSE06's valence-band top lies 0.82 eV below r²SCAN's, and its conduction-band bottom 0.42 eV above r²SCAN's, whose gap is 0.79 eV with the supercell's settings. Unless it is said below, a deep level stays put while those edges move, so its depth changes by that edge's shift.", "With r²SCAN, VASP also relaxed the states that are stable or nearly so in a larger supercell, of 120 atoms whose images lie 12.7 Å apart, and corrected them likewise. That changed their energies by +0.10 eV at +3, −0.01 eV at +2 and +0.04 eV at +1. The results include those changes, while the structures and the relaxation that follows a capture are the first cell's. Any other charge takes the change of the nearest one that was repeated. Counting from the valence-band top, the first cell alone gave (+3/+1) at 0.68 eV; (+1/0) shallow, about 0.15 eV from the conduction-band bottom by a hydrogen-like model. Not all of that is settled.", "The level (+3/+1) takes more than one electron at once, but there the charge +2 lies 0.00 eV higher, so near that a negative U isn't shown.", "At a charge of +3, it has 4 O at 2.01 to 2.12 Å, where Cu had 2 O at 1.84 Å, and lies 1.2 Å off the site, and one Cu atom has moved 1.1 Å away from the defect's site. At a charge of +1, it has 4 O at 2.01 to 2.15 Å, where Cu had 2 O at 1.84 Å, and lies 1.6 Å off the site, and one Cu atom has moved 1.4 Å away from the defect's site.", "These energies put the crystal 34 meV per atom above its competing phases of other formulas, so it is taken as level with them, which narrows the chemical potentials' range or fixes them.", "At a charge of +3 the defect can capture an electron from the conduction-band bottom, which frees 1.38 eV. The atoms then move, by 2.2 amu^½ Å in mass-weighted distance, and give 0.01 eV to phonons, so the emission peaks at 1.37 eV. They relax too little within the cell for the phonons' energy to be told from noise, but by a classical estimate the band is 0.06 eV wide at half its height at 300 K. As it came, that energy is 40 meV, for a Huang–Rhys factor of 0.3, which is only for information. The two states' parabolas cross 38.2 eV up, which is the classical barrier to capture without light. Any error in HSE06's gap passes into these energies. The two charges' structures weren't found in matching places and orientations, and copies that are alike in the crystal can differ in energy in this supercell at its one k-point. So the final state was relaxed again from its copy nearest the initial structure, and ended 0.05 eV lower. The forces lead towards that copy, so the relaxation and distance above are to it. This capture is at the level (+3/+2), 0.66 eV above the valence-band top and 1.38 eV below the conduction-band bottom. That isn't among the levels above, since the state at a charge of +2 misses being stable by 0.00 eV where it comes nearest. In that state, with one unpaired electron and 43% of the atoms' spin on six Cu and one Zr, it has 4 O at 2.02 to 2.12 Å, where Cu had 2 O at 1.84 Å, and lies 1.2 Å off the site, and one Cu atom has moved 1.1 Å away from the defect's site. This isn't the light of a transition within Zr's own d or f shells, which wasn't calculated. With so little relaxation the barrier can't be told from noise either. In our tests of an earlier version of this method in GaN, emission peaks were 0.15 to 0.9 eV too low, or 4 to 26% of its gap.", "Where Zr has a partly filled d or f shell, its levels are less sure, since r²SCAN misplaces such a shell. No run was made at a negative charge, since the search stops where PBEsol shows no level of the defect's own for more electrons, so such a state isn't ruled out.", "No charge more negative than +1 was calculated. The defect may rearrange again to take more carriers, so which of those are stable isn't known.", "These numbers aren't settled, and are only for information. With the Fermi level at the valence-band top, the formation energy came out at 6.94 eV at a charge of 0. Counted from the valence-band top, the runs put the level (+1/0) at 1.88 eV.", "O₂ is taken as no richer than at 1000 K and 1 bar, and all else is at 0 K.", "The size correction reaches 2.3 eV in the first supercell, so the energy at a charge of +3 is less sure. The level (+3/+1) lies inside r²SCAN's own valence band, and would leave the gap if it moved with that edge to HSE06's.", "The chemical potentials rest on energies at 0 K in r²SCAN, by our DFT code, of the elements, the host and any competing phases, each relaxed within its symmetry and searched for lower magnetic states in small cells. Those phases were picked from lists of known and predicted crystals by earlier calculations and learned potentials' estimates, so one may have been missed. Unmeasured cells that seem to be only the host with a little of the guest weren't counted."], "on HSE06": ["Our DFT code then relaxed the perfect cell and three of the defect's structures in HSE06, on the same lattice. The perfect cell's atoms moved by up to 0.01 Å, which gained 0.01 eV, and the defect's structures were given the same moves beforehand. The valence-band top is the perfect cell's highest level, moved by HSE06's step from its k-point to the true top, and the gap of 2.0 eV is HSE06's by our DFT code.", "The study in r²SCAN has these doubts. No charge more negative than +1 was calculated. The defect may rearrange again to take more carriers, so which of those are stable isn't known. The hybrid started only from its structures, so a level beside a charge of 0 isn't settled here either.", "At each structure's end our DFT code searched for a lower electronic state, with the net spin free. The atoms were held in that search, so it can miss a state that is lower only once they have moved. For the states that count it found none more than 0.03 eV lower.", "With r²SCAN, VASP also relaxed the states that are stable or nearly so in a larger supercell, of 120 atoms whose images lie 12.7 Å apart, and corrected them likewise. That changed their energies by +0.10 eV at +3, −0.01 eV at +2 and +0.04 eV at +1. HSE06 wasn't run in that cell, and its energies at those charges are given the same changes. Any other charge takes the change of the nearest one that was repeated.", "As the Fermi level rises through the gap, the defect's charge seems to go from +3 to +1, then 0. (+3/+1) lies 0.66 eV above the valence-band top and 1.37 eV below the conduction-band bottom. It takes more than one electron at once, but there the charge +2 lies 0.04 eV higher, so near that a negative U isn't shown. (+1/0) is shallow: no supercell had that charge, and a hydrogen-like model with a calculated band mass of 0.92 free-electron masses binds it by roughly 0.15 eV. No negative state was found to be stable in the gap.", "Counting from the valence-band top, the study from r²SCAN's energies, in the same gap, has (+3/+1) at 0.65 eV; (+1/0) shallow, about 0.15 eV from the conduction-band bottom by a hydrogen-like model. Not all of that study's levels are settled.", "At a charge of +3, it has 4 O at 2.00 to 2.10 Å, where Cu had 2 O at 1.84 Å, and lies 1.3 Å off the site, and one Cu atom has moved 1.0 Å away from the defect's site. At a charge of +1, it has 4 O at 1.97 to 2.15 Å, where Cu had 2 O at 1.84 Å, and lies 1.6 Å off the site, and one Cu atom has moved 1.3 Å away from the defect's site.", "The defect's own relaxation in HSE06 gained 0.07 eV at +3, 0.08 eV at +2 and 0.12 eV at +1.", "The following capture's numbers are only for information, and aren't settled, since one of its two states isn't counted as stable. At a charge of +3 the defect can capture an electron from the conduction-band bottom, which frees 1.33 eV. The atoms then move, by 1.9 amu^½ Å in mass-weighted distance, and give 0.01 eV to phonons, so the emission peaks at 1.32 eV. They relax too little within the cell for the phonons' energy to be told from noise, but by a classical estimate the band is 0.05 eV wide at half its height at 300 K. As it came, that energy is 44 meV, for a Huang–Rhys factor of 0.2, which is only for information. The two states' parabolas cross 43.5 eV up, which is the classical barrier to capture without light. Any error in HSE06's gap passes into these energies. The two charges' structures weren't found in matching places and orientations, and copies that are alike in the crystal can differ in energy in this supercell at its one k-point. So the final state was relaxed again from its copy nearest the initial structure, and ended 0.06 eV lower. The forces lead towards that copy, so the relaxation and distance above are to it. This capture is at the level (+3/+2), 0.70 eV above the valence-band top and 1.33 eV below the conduction-band bottom. That isn't among the levels above, since the state at a charge of +2 misses being stable by 0.04 eV where it comes nearest. In that state, with one unpaired electron and 44% of the atoms' spin on four Cu and one Zr, it has 4 O at 2.01 to 2.09 Å, where Cu had 2 O at 1.84 Å, and lies 1.2 Å off the site, and one Cu atom has moved 1.0 Å away from the defect's site.", "Where Zr has a partly filled d or f shell, its levels are less sure, since its starting structures and spins come from semilocal functionals, and a hybrid too can misplace such a shell. No run was made at a charge of 0, so a deeper state there isn't ruled out. No run was made at a negative charge, since the search stops where PBEsol shows no level of the defect's own for more electrons, so such a state isn't ruled out."], "on DD-RSH-CAM": ["Our DFT code then relaxed the perfect cell and four of the defect's structures in DD-RSH-CAM, on the same lattice. The perfect cell's atoms moved by up to 0.01 Å, which gained 0.01 eV, and the defect's structures were given the same moves beforehand. The valence-band top is the perfect cell's highest level, moved by DD-RSH-CAM's step from its k-point to the true top, and the gap of 2.3 eV is DD-RSH-CAM's by our DFT code. DD-RSH-CAM's share of exact exchange falls from 100% at short range to 12% at long range, which is the inverse of the crystal's electronic permittivity, and is half way between at 0.3 Å. In our tests DD-RSH-CAM gives Cu₂O its measured gap, but makes those of CuCl, CuBr and CuI 0.5 to 0.8 eV too wide.", "The study in r²SCAN has these doubts. No charge more negative than +1 was calculated. The defect may rearrange again to take more carriers, so which of those are stable isn't known. The hybrid started only from its structures and what those became in the other hybrid, so a level beside a charge of 0 isn't settled here either.", "A carrier that is widely spread in r²SCAN isn't shown to be localised in the hybrid. Such an electron's level is less sure, and for interstitial 3d metals in Si has come out too shallow. The levels beside a charge of 0 aren't settled.", "At each structure's end our DFT code searched for a lower electronic state, with the net spin held, since that search didn't finish in the perfect cell. The atoms were held in that search, so it can miss a state that is lower only once they have moved. For the states that count it found none more than 0.03 eV lower.", "At a charge of +2 the defect was also relaxed from the structure and spin that it has in HSE06, which gave no clearly lower state that it holds tightly.", "With r²SCAN, VASP also relaxed the states that are stable or nearly so in a larger supercell, of 120 atoms whose images lie 12.7 Å apart, and corrected them likewise. That changed their energies by +0.10 eV at +3, −0.01 eV at +2 and +0.04 eV at +1. DD-RSH-CAM wasn't run in that cell, and its energies at those charges are given the same changes. Any other charge takes the change of the nearest one that was repeated.", "As the Fermi level rises through the gap, the defect's charge seems to go from +3 to +2, then 0. (+3/+2) isn't settled, and came out 0.00 eV above the valence-band top and 2.34 eV below the conduction-band bottom. (+2/0) isn't settled, and came out 2.19 eV above the valence-band top and 0.15 eV below the conduction-band bottom. It takes more than one electron at once, but there the charge +1 lies 0.00 eV higher, so near that a negative U isn't shown. No negative state was found to be stable in the gap.", "Counting from the valence-band top, the study from r²SCAN's energies, in HSE06's gap of 2.0 eV, has (+3/+1) at 0.65 eV; (+1/0) shallow, about 0.15 eV from the conduction-band bottom by a hydrogen-like model. That puts (+3/+1) 1.38 eV below HSE06's conduction-band bottom. Not all of that study's levels are settled.", "At a charge of +3, it has 4 O at 1.99 to 2.07 Å, where Cu had 2 O at 1.84 Å, and lies 1.3 Å off the site, and one Cu atom has moved 1.1 Å away from the defect's site. At a charge of +2, with one unpaired electron, it has 4 O at 1.98 to 2.04 Å, where Cu had 2 O at 1.84 Å, and lies 1.1 Å off the site, and one Cu atom has moved 0.9 Å away from the defect's site. At a charge of +1, it has 4 O at 1.96 to 2.12 Å, where Cu had 2 O at 1.84 Å, and lies 1.6 Å off the site, and one Cu atom has moved 1.3 Å away from the defect's site.", "The defect's own relaxation in DD-RSH-CAM gained 0.17 eV at +3, 0.32 eV at +2 and 0.27 eV at +1.", "Where Zr has a partly filled d or f shell, its levels are less sure, since its starting structures and spins come from semilocal functionals, and a hybrid too can misplace such a shell. No run was made at a charge of 0, so a deeper state there isn't ruled out. No run was made at a negative charge, since the search stops where PBEsol shows no level of the defect's own for more electrons, so such a state isn't ruled out. That near the valence-band top, and at so high a charge, (+3/+2) may not lie in the gap at all, given the error of the correction for the cell's size."]}, "run_times": ["HSE06 single point, with a search for lower states, in our DFT code, 2 runs (54 atoms): 329 to 454 s each on 8 vCPUs (AMD EPYC).", "HSE06 relaxation, with a search for lower states, in our DFT code, 5 runs (54 atoms): 165 to 1,179 s each on 8 vCPUs (AMD EPYC, Intel Xeon).", "HSE06 band edges of the host in our DFT code (6 atoms): 7 s on 16 vCPUs (AMD EPYC).", "DD-RSH-CAM single point, with a search for lower states, in our DFT code (54 atoms): 2,139 s on 8 vCPUs (AMD EPYC).", "DD-RSH-CAM relaxation, with a search for lower states, in our DFT code, 6 runs (54 atoms): 234 to 3,271 s each on 8 vCPUs (AMD EPYC, Intel Xeon).", "DD-RSH-CAM band edges of the host in our DFT code (6 atoms): 8 s on 16 vCPUs (AMD EPYC).", "HSE06 single point of a reference in our DFT code, 2 runs (1 to 2 atoms): 38 to 41 s each on 8 vCPUs (AMD EPYC).", "r²SCAN single point, with a search for lower states, in our DFT code, 3 runs (54 atoms): 42 to 105 s each on 8 vCPUs (AMD EPYC, Intel Xeon).", "r²SCAN single point of a reference in our DFT code, 2 runs (1 to 2 atoms): 4 to 8 s each on 8 vCPUs (AMD EPYC)."]}